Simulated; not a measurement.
{"material": "amorphous Hf₀.₇Ca₀.₃O₁.₇ on GaN", "family": "amorphous insulators on GaN and silicon carbide", "design": {"channel": "GaN", "host": "Hf", "guest": "Ca", "share": 0.3, "nitrogen": 0}, "what": "one cell of amorphous Hf₀.₇Ca₀.₃O₁.₇", "formula": "Ca11Hf26O63", "method": "Quenched from the melt with the learned potential PET-MAD, which also gave the vibrations, and relaxed with its cell in r²SCAN (our DFT code). The gap with vibrations is from one snapshot, so its difference from the gap at rest is noisy. A gap is at Γ. It passes over one filled level for every 20 anions, and up to as many empty ones that are spread over fewer than ten atoms. The optical permittivity is from r²SCAN in VASP.", "check_against_measurements": {"summary": "Barriers for holes were compared with 18 photoemission values from three groups, mostly of simple oxides on GaN. A change of insulator within one group's values was 0.63 eV off, against 1.03 eV for predicting no change, but among the metal oxides alone it was hardly better than predicting no change. Barriers for electrons failed the same check (1.6 eV off, no better than no change), and oxynitrides, the interface's own dipole and the other properties are unchecked.", "properties": {"barrier for holes": {"bar": "missed, with an error in a change of 0.63 eV, where 0.5 was allowed and predicting no change gives 1.03", "least_change_taken_as_resolved": "0.65 eV"}}, "failed": {"barrier for electrons": "an error in a change of 1.63 eV, against a bar of 0.50 and 1.60 for predicting no change"}}, "known_limit": "Against 12 measured cases on GaN and SiC, ten of this method's conduction edges were within about 0.8 eV, as often high as low. MgO's was about 3 eV too low, and that of an oxide of Al and Ti 1.5 eV too high. So a change in the barrier for electrons between insulators was no better than predicting none.", "caveats": ["By our own rule, a cell is partly crystallised if its cations' strongest Bragg peak is over half a perfect crystal's. Glassy ones have 0.15 to 0.4 of it, and some lie between.", "The hybrid's gaps of these glasses can miss those of real films by about 2 eV either way. Silica's is 9.9 eV against a measured 8.9 (Afanas'ev and Stesmans, 2000), and MgO's barriers on GaN are 2.3 eV for holes and 0.1 for electrons, against a measured 1.2 and 2.8 (Supardan and colleagues, 2019)."], "quench_ps": 13.8, "partly_crystallised": false, "density_g_cm3": 7.278, "optical_permittivity_zz": 3.705, "gap_ev": {"r2scan": 4.75, "hse06": 5.779, "dielectric_dependent_pbe0": 6.71, "dielectric_dependent_pbe0_with_vibrations": 6.483}, "cations": {"Ca": {"anions_around": 6.182, "median_bond_angstrom": 2.387}, "Hf": {"anions_around": 6.115, "median_bond_angstrom": 2.098}}, "largest_force_left_ev_angstrom": 0.032, "structure_from_learned_potential": {"lattice_angstrom": [[11.291, 0.0, 0.0], [0.0, 11.291, 0.0], [0.0, 0.0, 11.291]], "sites_fractional": [["O", 0.7047, 0.9599, 0.8838], ["Hf", 0.2413, 0.7203, 0.37], ["O", 0.1242, 0.5442, 0.912], ["O", 0.6141, 0.8518, 0.3763], ["Hf", 0.3763, 0.3135, 0.8499], ["Hf", 0.5636, 0.0049, 0.4743], ["O", 0.7697, 0.4894, 0.8393], ["Hf", 0.7779, 0.4623, 0.4403], ["O", 0.467, 0.9637, 0.0667], ["O", 0.5141, 0.4549, 0.2562], ["Ca", 0.0611, 0.3386, 0.3334], ["O", 0.3334, 0.8389, 0.2678], ["O", 0.6476, 0.5774, 0.4283], ["O", 0.1291, 0.0595, 0.0101], ["O", 0.1906, 0.8757, 0.4539], ["Ca", 0.0632, 0.0134, 0.5545], ["Ca", 0.3672, 0.052, 0.7145], ["Hf", 0.539, 0.5346, 0.0933], ["O", 0.2473, 0.1101, 0.5002], ["Hf", 0.7903, 0.2528, 0.988], ["O", 0.8742, 0.6021, 0.5287], ["O", 0.7781, 0.2293, 0.8182], ["Hf", 0.2846, 0.9969, 0.3639], ["Ca", 0.3947, 0.8029, 0.9832], ["O", 0.0454, 0.2232, 0.7904], ["O", 0.1377, 0.9549, 0.7506], ["O", 0.1532, 0.4235, 0.1763], ["O", 0.4462, 0.6319, 0.7224], ["O", 0.1758, 0.0639, 0.2429], ["Hf", 0.8384, 0.1658, 0.4144], ["Hf", 0.3774, 0.7768, 0.6494], ["O", 0.1171, 0.6391, 0.4797], ["Ca", 0.2956, 0.1302, 0.0773], ["O", 0.5728, 0.1056, 0.7586], ["O", 0.9187, 0.9296, 0.1731], ["O", 0.4628, 0.409, 0.5117], ["O", 0.9745, 0.8894, 0.9073], ["O", 0.2078, 0.3732, 0.4678], ["O", 0.32, 0.5639, 0.3049], ["Hf", 0.5183, 0.8652, 0.2227], ["Hf", 0.5904, 0.5716, 0.817], ["Ca", 0.594, 0.2868, 0.6446], ["Ca", 0.1536, 0.4975, 0.6069], ["O", 0.4215, 0.929, 0.5539], ["O", 0.2111, 0.7424, 0.9453], ["O", 0.7321, 0.3105, 0.3692], ["Hf", 0.7341, 0.0361, 0.7218], ["O", 0.6597, 0.6264, 0.98], ["Hf", 0.8145, 0.5256, 0.0054], ["Hf", 0.5636, 0.0551, 0.9435], ["O", 0.6986, 0.4151, 0.0808], ["O", 0.8449, 0.7672, 0.3687], ["O", 0.4598, 0.0217, 0.3151], ["O", 0.2233, 0.7006, 0.7099], ["O", 0.696, 0.6482, 0.6973], ["O", 0.4074, 0.4103, 0.0563], ["O", 0.6956, 0.0702, 0.3495], ["Hf", 0.8604, 0.5617, 0.7018], ["Ca", 0.8139, 0.8356, 0.0139], ["O", 0.9716, 0.2418, 0.5136], ["O", 0.9401, 0.1933, 0.2575], ["O", 0.7835, 0.4014, 0.6089], ["Ca", 0.0979, 0.6134, 0.0938], ["O", 0.7568, 0.168, 0.5861], ["O", 0.9912, 0.4276, 0.7205], ["Hf", 0.087, 0.3743, 0.8859], ["O", 0.2598, 0.4378, 0.7744], ["Ca", 0.7138, 0.7445, 0.5227], ["Hf", 0.0918, 0.7929, 0.8195], ["O", 0.5305, 0.4039, 0.8141], ["O", 0.4376, 0.6053, 0.9445], ["O", 0.4083, 0.8706, 0.7954], ["O", 0.5088, 0.1732, 0.4915], ["O", 0.408, 0.147, 0.9117], ["Hf", 0.3403, 0.2659, 0.498], ["O", 0.6432, 0.1707, 0.0456], ["O", 0.5042, 0.6955, 0.1625], ["Hf", 0.0157, 0.0693, 0.1549], ["O", 0.3898, 0.6874, 0.4862], ["Hf", 0.4749, 0.5447, 0.4104], ["O", 0.9113, 0.1268, 0.0057], ["O", 0.9316, 0.3814, 0.9876], ["O", 0.9099, 0.0031, 0.418], ["O", 0.9153, 0.0597, 0.711], ["O", 0.2247, 0.2903, 0.9525], ["Hf", 0.9011, 0.2618, 0.6767], ["Hf", 0.3198, 0.4096, 0.2127], ["Hf", 0.7914, 0.9174, 0.2993], ["Hf", 0.2869, 0.597, 0.8466], ["O", 0.9067, 0.657, 0.0631], ["Ca", 0.5657, 0.2295, 0.2861], ["O", 0.6836, 0.8892, 0.1568], ["O", 0.0982, 0.7087, 0.2623], ["O", 0.9669, 0.6902, 0.7529], ["O", 0.355, 0.2583, 0.2965], ["O", 0.9203, 0.4905, 0.3313], ["Hf", 0.0266, 0.0556, 0.8639], ["O", 0.3658, 0.2499, 0.6833], ["Hf", 0.9755, 0.6519, 0.3774], ["O", 0.6794, 0.9301, 0.5955]]}, "structure_after_r2scan": {"lattice_angstrom": [[11.285, 0.205, -0.513], [0.205, 11.53, 0.229], [-0.513, 0.229, 10.71]], "sites_fractional": [["O", 0.7449, 0.97, 0.9103], ["Hf", 0.231, 0.7064, 0.3437], ["O", 0.014, 0.5734, 0.8745], ["O", 0.6199, 0.8613, 0.3742], ["Hf", 0.3888, 0.3233, 0.8779], ["Hf", 0.5722, 0.0183, 0.4671], ["O", 0.7782, 0.4909, 0.8708], ["Hf", 0.7804, 0.464, 0.4431], ["O", 0.459, 0.9658, 0.0509], ["O", 0.4847, 0.4411, 0.2304], ["Ca", 0.0488, 0.3587, 0.2811], ["O", 0.3273, 0.8371, 0.2542], ["O", 0.6406, 0.5677, 0.4264], ["O", 0.2087, 0.025, 0.9457], ["O", 0.2149, 0.8444, 0.4732], ["Ca", 0.0683, 0.0288, 0.5671], ["Ca", 0.3953, 0.0606, 0.6883], ["Hf", 0.5383, 0.5684, 0.0949], ["O", 0.2521, 0.1003, 0.5021], ["Hf", 0.8662, 0.2177, 0.9982], ["O", 0.9009, 0.5666, 0.5256], ["O", 0.778, 0.221, 0.8272], ["Hf", 0.2985, 0.9734, 0.3822], ["Ca", 0.3254, 0.8631, 0.9445], ["O", 0.0124, 0.2411, 0.8738], ["O", 0.1074, 0.9086, 0.7355], ["O", 0.1331, 0.4645, 0.1014], ["O", 0.4461, 0.6418, 0.7115], ["O", 0.1771, 0.0439, 0.2468], ["Hf", 0.8331, 0.1726, 0.4193], ["Hf", 0.351, 0.7775, 0.6155], ["O", 0.1132, 0.6045, 0.4243], ["Ca", 0.3127, 0.1177, 0.1006], ["O", 0.5755, 0.0972, 0.7979], ["O", 0.8968, 0.9142, 0.1752], ["O", 0.4428, 0.401, 0.4931], ["O", 0.0086, 0.8336, 0.9352], ["O", 0.176, 0.3543, 0.4643], ["O", 0.2991, 0.5639, 0.261], ["Hf", 0.5036, 0.8644, 0.2173], ["Hf", 0.6051, 0.5835, 0.8241], ["Ca", 0.5832, 0.298, 0.6544], ["Ca", 0.1339, 0.4885, 0.5962], ["O", 0.4348, 0.9186, 0.5259], ["O", 0.2202, 0.7002, 0.9262], ["O", 0.7373, 0.3143, 0.3633], ["Hf", 0.7407, 0.0486, 0.7406], ["O", 0.6831, 0.6405, 0.9991], ["Hf", 0.8177, 0.5115, 0.0598], ["Hf", 0.6025, 0.0546, 0.9878], ["O", 0.6754, 0.4426, 0.1167], ["O", 0.8452, 0.7699, 0.3794], ["O", 0.4481, 0.0239, 0.3002], ["O", 0.211, 0.6743, 0.6866], ["O", 0.6986, 0.6308, 0.6905], ["O", 0.3891, 0.4792, 0.0072], ["O", 0.6952, 0.0752, 0.3468], ["Hf", 0.8718, 0.551, 0.7243], ["Ca", 0.8121, 0.8115, 0.0196], ["O", 0.9713, 0.2167, 0.5389], ["O", 0.9352, 0.1984, 0.2517], ["O", 0.7809, 0.3971, 0.6239], ["Ca", 0.0864, 0.6622, 0.062], ["O", 0.7496, 0.1688, 0.5868], ["O", 0.9991, 0.411, 0.7252], ["Hf", 0.0906, 0.3954, 0.9168], ["O", 0.2364, 0.4464, 0.8105], ["Ca", 0.7325, 0.7528, 0.5413], ["Hf", 0.0716, 0.7468, 0.783], ["O", 0.5209, 0.4296, 0.822], ["O", 0.4706, 0.6662, 0.9395], ["O", 0.3694, 0.8781, 0.7557], ["O", 0.4903, 0.1594, 0.5232], ["O", 0.4785, 0.2049, 0.0061], ["Hf", 0.3244, 0.2671, 0.4676], ["O", 0.7182, 0.1627, 0.0734], ["O", 0.5158, 0.6859, 0.2164], ["Hf", 0.0036, 0.0405, 0.2237], ["O", 0.3862, 0.6708, 0.4653], ["Hf", 0.4681, 0.5396, 0.3861], ["O", 0.9753, 0.0787, 0.0368], ["O", 0.9321, 0.3704, 0.0457], ["O", 0.9262, 0.0097, 0.3958], ["O", 0.928, 0.0662, 0.7391], ["O", 0.2483, 0.2999, 0.0011], ["Hf", 0.9028, 0.261, 0.6998], ["Hf", 0.304, 0.4157, 0.1551], ["Hf", 0.7775, 0.9187, 0.2977], ["Hf", 0.327, 0.5963, 0.8403], ["O", 0.9022, 0.6481, 0.1291], ["Ca", 0.6069, 0.277, 0.1962], ["O", 0.664, 0.9066, 0.139], ["O", 0.0807, 0.7508, 0.2409], ["O", 0.9158, 0.7215, 0.6952], ["O", 0.3108, 0.2743, 0.2749], ["O", 0.8916, 0.487, 0.2963], ["Hf", 0.0465, 0.9982, 0.8861], ["O", 0.3674, 0.2556, 0.7142], ["Hf", 0.9578, 0.6514, 0.3272], ["O", 0.6855, 0.9402, 0.6091]]}, "run_times": ["r²SCAN and HSE06 on the channel's crystal in our DFT code (4 atoms): 11 s on 16 vCPUs (Intel Xeon).", "melt, quench and vibrations of the glass with PET-MAD, 6 runs (100 atoms): 1,491 to 6,026 s each on 4 vCPUs (AMD EPYC).", "r²SCAN relaxation of the glass in our DFT code, 6 runs (100 atoms): 121 to 696 s each on 16 vCPUs (AMD EPYC).", "levels of the glass in our DFT code, once with HSE06 and twice with dielectric-dependent PBE0, 6 runs (100 atoms): 595 to 1,280 s each on 16 vCPUs (AMD EPYC, Intel Xeon).", "melt and quench of the insulator on the channel with PET-MAD, 10 runs (285 atoms): 694 to 2,800 s each on 16 vCPUs (AMD EPYC, Intel Xeon).", "r²SCAN relaxation of the stack in our DFT code, 10 runs (375 atoms): 449 to 1,456 s each on 16 vCPUs (AMD EPYC, Intel Xeon)."]}